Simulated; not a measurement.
{"formula": "Ca3O2(SO4)", "space_group": "Cmc2_1", "property": "refractive index and optical absorption", "method": {"name": "r²SCAN by independent particles, moved to HSE06's gap, without excitons, local fields, phonons or spin–orbit coupling", "program": "dft", "known_error": "In our tests on 54 crystals with direct gaps over 1.2 eV, it missed the refractive index measured below the gap by 3% on average, while Abbe numbers were about a quarter too high, and absorption near the edge was often only half the measured."}, "notes": ["The remaining notes are on the crystal's structure and ground state.", "The gap in r²SCAN is typically 20 to 30% too narrow, by our tests."], "values": {"refractive_index_at_long_wavelengths": 1.68, "electronic_permittivity": 2.81, "refractive_index_at_589_nm": 1.7, "refractive_index_at_589_nm_by_polarisation": {"along a": 1.7, "along b": 1.67, "along c": 1.72}, "birefringence_at_long_wavelengths": 0.04, "birefringence_at_589_nm": 0.043, "abbe_number": 49, "onset_of_direct_absorption_at_1_per_μm_eV": 5.17, "onset_above_band_gap_eV": 0.78, "onset_of_direct_absorption_at_10_per_μm_eV": 6.43, "direct_absorption_at_589_nm_per_μm": 0, "efficiency_of_an_ideal_solar_cell_0.5_μm_thick_by_direct_absorption_percent": 0.0}, "structure": {"cell": {"a": 9.112, "b": 11.026, "c": 5.802}, "sites": [["Ca", "4a", 0, 0.0801, 0], ["Ca", "8b", 0.2162, 0.3997, 0.0123], ["S", "4a", 0, 0.3278, 0.5385], ["O", "4a", 0, 0.2912, 0.7887], ["O", "4a", 0, 0.4622, 0.5261], ["O", "8b", 0.1327, 0.28, 0.4233], ["O", "8b", 0.1637, 0.0045, 0.255]], "relaxed_in": "r²SCAN", "starting_structure": "a calculated one from the Alexandria database"}, "ground_state": {"method": "r²SCAN", "program": "dft", "energy_above_hull_meV_per_atom": 124, "magnetic_order": "none"}, "notes_on_the_results": {"notes": ["Every transition is moved up by 0.95 eV, which makes the least direct gap 4.39 eV, as in HSE06. That is also its band gap, to within 0.02 eV.", "The transition across r²SCAN's least direct gap, at Γ, is weak: its Kane energy 2|p|²/m is 0.34 eV, as a mean over polarisations (0.00 along a, 0.00 along b and 1.0 along c). The first transition at that point whose mean Kane energy is 1 eV or more lies 2.93 eV higher.", "Direct absorption that is under 1 per μm, but can still matter in a thick piece, begins at the least direct gap of 4.39 eV.", "Some polarisation reaches 1 per μm at 4.44 eV, and at 5.71 eV all of them do, a spread of 1.27 eV. By axis, it is first reached at 5.17 eV along a, 5.71 eV along b and 4.44 eV along c.", "The onsets share the error of HSE06's gap. In our tests on crystals other than halides to which it gave 4 to 6 eV, HSE06 missed 14 measured band gaps by 0.4 eV on average, nearly always too narrow, and 28 edges of absorption by as much, either way."]}, "run_times": {"this_property": ["HSE06 single point with band energies (20 atoms, 16 k-points, bands at 1 k-point): 18 s on 16 vCPUs (AMD EPYC).", "r²SCAN single point with independent-particle optics (20 atoms, 54 k-points, 164 bands, k·p interpolation between the k-points): 70 s on 4 vCPUs (AMD EPYC).", "r²SCAN single point with independent-particle optics (20 atoms, 54 k-points, 1 k-point for the optics, 63 empty bands): 33 s on 4 vCPUs (AMD EPYC).", "Together these used 12 vCPU-minutes."]}}